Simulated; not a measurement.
{"formula": "Mg2Pb", "space_group": "Fm-3m", "property": "sound speeds, the Debye temperature, and rough estimates of the thermal conductivity", "method": {"name": "Christoffel's equation for sound, starting from the crystal as relaxed in revPBE+D3", "program": "dft", "run_in": "revPBE+D3", "by_quantity": ["Debye temperature, longitudinal speed of sound, transverse speed of sound: revPBE+D3, from the elastic constants"], "in_general": "The elastic constants, from strained cells in the ground state's own method, give the speeds and the Debye temperature. Cahill's model gives the conductivity of a glass, and Slack's formula a rough one for the crystal, with no scattering calculated and the anharmonicity guessed from Poisson's ratio. In our test on 51 measured crystals, with r²SCAN's elastic constants, Slack's was typically off by a factor of 2.6, either way. The ground state's own program gives the stresses. Our own scripts fit the elastic constants to them, and apply the published formulas."}, "values": {"longitudinal_sound_speed_of_a_polycrystal_in_km/s": 3.78, "shear_sound_speed_of_a_polycrystal_in_km/s": 2.24, "Debye_mean_of_the_sound_speeds_in_km/s": 2.47, "highest_sound_speed_in_any_direction_in_km/s": 3.9, "lowest_sound_speed_in_any_direction_in_km/s": 2.03, "acoustic_impedance_of_a_polycrystal_in_MRayl": 20.8, "Debye_temperature_from_the_elastic_constants_in_K": 249, "least_lattice_thermal_conductivity_at_300_K_by_Cahill's_model_in_W/(m_K)": 0.51, "lattice_thermal_conductivity_at_300_K_by_Slack's_formula_in_W/(m_K)": null}, "structure": {"cell": {"a": 6.757}, "sites": [["Mg", "8c", 0.25, 0.25, 0.25], ["Pb", "4a", 0, 0, 0]], "relaxed_in": "revPBE+D3", "starting_structure": "a measured one from the Crystallography Open Database"}, "notes_on_the_results": {"notes": ["Sound, from the elastic constants by the DFT code's revPBE+D3: in a polycrystal 3.78 km/s lengthwise and 2.24 in shear, from a bulk modulus of 42.1 GPa, a shear modulus of 27.6 GPa and a density of 5.51 g/cm³. Its acoustic impedance is 20.8 MRayl.", "The three waves' speeds in km/s are 3.62, 2.39 and 2.39 along a. Over all directions they range from 2.03 to 3.90.", "Debye temperature: 249 K, from a mean speed of 2.47 km/s, which is over the single crystal's directions and weights the slowest waves most.", "Cahill's model gives 0.51 W/(m K) at 300 K for the conductivity that its lattice would have as a glass, which is roughly the least that it could have.", "In revPBE+D3 it is a metal, whose electrons carry and scatter heat, so Slack's estimate is left out."]}, "run_times": {"this_calculation": ["revPBE+D3 relaxation in a fixed cell for the elastic constants, 2 runs (3 atoms, 16×16×16 k-mesh, 3 steps): 24 to 26 s each on 16 vCPUs (Intel Xeon)."]}}